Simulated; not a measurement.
{"formula": "Ag2GeTeS2", "space_group": "Imm2", "property": "self-trapping of a carrier as a small polaron", "of": {"carrier": "electron"}, "method": {"name": "r²SCAN+rVV10 supercell at one k-point, searched from several distortions in PBEsol, with the carrier's self-interaction avoided by taking its energy from an orbital of the distorted, neutral cell and its forces from a run with a twentieth of it, and corrected for the cell's size", "program": "VASP 6.6.1, with our DFT code for the permittivities, and pydefect 0.10.1 for the correction", "known_error": "In 34 cases in oxides and halides, of which only three were free holes, it agreed with measurement on whether a carrier traps itself."}, "notes": ["A starting distortion around a single atom was calculated for Ge and Ag, and for no other element.", "The values leave out spin–orbit coupling.", "The remaining notes are on the crystal's structure and ground state.", "r²SCAN+rVV10 puts Cu's and Ag's filled d levels too high, so such a compound's gap is typically 0.6 to 1.1 eV too narrow, and can close."], "structure": {"cell": {"a": 4.113, "b": 11.938, "c": 6.065}, "sites": [["Ag", "4d", 0, 0.3204, 0], ["Ge", "2a", 0, 0, 0.0779], ["Te", "2b", 0, 0.5, 0.3006], ["S", "4d", 0, 0.1577, 0.2643]], "relaxed_in": "r²SCAN+rVV10", "starting_structure": "a calculated one, made by putting other elements into a structure from the Materials Project or the Crystallography Open Database and relaxing it with the learned potential PET-OMat"}, "values": {"trapping_energy_eV": 0.0}, "ground_state": {"method": "r²SCAN+rVV10", "program": "our DFT code", "energy_above_hull_meV_per_atom": 37, "magnetic_order": "none"}, "notes_on_the_results": {"notes": ["The supercell has 48 atoms, and its images lie 10.2 Å apart. In that cell, at one mean-value k-point, away from Γ, VASP relaxed three starting distortions with PBEsol, and then with r²SCAN+rVV10 the two lowest that stayed localised. In r²SCAN+rVV10, at that k-point, the undistorted cell's lowest empty orbital is 37% on Te, 28% on Ge, 21% on S and 14% on Ag, counting only what lies within spheres about the atoms, which would miss much of it if it is s-like. The electron's level is the energy of the lowest empty orbital of the distorted, neutral cell.", "A localised electron is only metastable, and costs 0.69 eV more than a free one at the conduction-band bottom. So the trapping energy is given as 0. Its level lies 0.31 eV above that edge, and the distortion costs 0.38 eV.", "24% of its orbital is on one Ge, with 31% in all on two Te and 19% in all on two S nearby. The Ge's 2 bonds to S, of 2.21 Å, lengthen by 0.07 Å, and its 2 bonds to Te, of 2.67 Å, lengthen by 0.18 Å.", "These energies already include pydefect's correction for the cell's small size, mostly for the ions' polarisation beyond it. It lowers the electron's energy by 0.05 eV and deepens its level by 0.11 eV, but those parts depend on the supercell, and only the totals belong to the crystal. The correction uses a high-frequency permittivity of 7.4 to 8.7 by axis, and a static permittivity of 9.9 to 12.3 by axis, from our DFT code's perturbation theory with r²SCAN. That functional gives this crystal a direct gap of only 0.42 eV, so the permittivity is a rough one, from a coarse k-mesh that avoids the points of high symmetry."]}, "run_times": {"this_property": ["Our DFT code, r²SCAN single point, 2 runs (6 atoms): 9 s (64 k-points) and 15 s (240 k-points) on 4 vCPUs (AMD EPYC).", "Our DFT code, r²SCAN single point with band energies, 2 runs (6 atoms, 144 k-points): 9 s (bands at 4 k-points) and 29 s (bands at 162 k-points) on 4 vCPUs (AMD EPYC).", "Our DFT code, r²SCAN DFPT permittivity and Born charges with their ground state (6 atoms, 48 k-points): 1.7 min on 4 vCPUs (AMD EPYC).", "Our DFT code, r²SCAN DFPT Γ-point phonons with their ground state (6 atoms, 48 k-points): 5.9 min on 4 vCPUs (AMD EPYC 9R45).", "pydefect, finite-size charge corrections, 5 runs: 2 s each on 4 vCPUs (Intel Xeon), summing to 10 s."]}}